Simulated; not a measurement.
{"molecule": "AlHF", "what": "The cross section and rate for the ionisation of fluorohydridoaluminium by electrons, with its polarisability, in the gas", "formula": "HAlF", "about": "Each species is calculated as one molecule in vacuum, in its lowest form found. Molecules are chosen to fill series, and some have never been made.", "series": ["The ions of MHF, in the gas", "The ions of AlFX, in the gas", "The ions of AlHX, in the gas", "The ions of AlHₙF, in the gas", "The ions of AlH₂₋ₙFₙ, in the gas", "The ions of AlHFₙ, in the gas"], "method": {"structure": "The lowest form found of the neutral, a doublet, from starts that the learned potential OrbMol-v2 proposed. It was relaxed in ωB97X-D3(BJ), in PySCF.", "cross_section": "The binary-encounter-Bethe (BEB) model of Kim and Rudd (Phys. Rev. A 50, 3954), a formula with no fitted constant, on the binding and kinetic energies of Hartree–Fock orbitals from PySCF 2.15.1. Those are in def2-TZVP. The level with the largest share (96%) of the orbital that ωB97X-D3(BJ)'s ion lacks is moved to ωB97M-V's vertical ionisation energy, as is any that lies above that, and the others keep Hartree–Fock's energies, which are often too deep. The rates depend strongly on those levels, so they're rougher than the peak. It's the total over all the ions that a collision gives, but leaves out excitation followed by autoionisation. Orbitals of like energies are listed together. Atoms beyond Ne have that basis uncontracted, and SBKJC core potentials, after Huo and Kim (Chem. Phys. Lett. 319, 576). Ionisation from those cores is left out.", "on_G₀W₀'s_levels": "The same sum, on ωB97X-D3(BJ)'s orbitals in that basis, with their binding energies from PySCF's G₀W₀ (density-fitted, by analytic continuation), and with no level moved. Each estimates a band of the photoelectron spectrum, without spin–orbit coupling, though beyond about 20 eV a real band often breaks up into satellites. Levels that DFT puts deeper than 40 eV only keep DFT's energies, and are marked so. A level's make-up is Löwdin's, in the free atoms' orbitals. Each spin has levels of its own, which only roughly stand for the ion's multiplets.", "dipole_and_polarisability": "ωB97M-V without its VV10 term, in PySCF, with all electrons in x2c-TZVPPall and diffuse functions. The polarisability is the electronic part alone, from the dipole in small static fields."}, "checks_against_measurements": ["On 13 measured peak cross sections of main-group molecules (etchants, CO2 and halides of Si, Ga, Ge and Sn), BEB on Hartree–Fock's levels is off by a mean of 1.54 Å² (20.6%), and it misses the limits that were set beforehand (20% in values, 50% in their differences, and 85% of those with the right sign). Its mean signed error is -9.8%, and its largest is 3.71 Å². Its differences between related molecules are 38% off, and 10 of the 11 that are clearly not zero have the right sign. On those 13, BEB on G₀W₀'s levels is off by 22.7%, and misses the limits too. On 7 more (alcohols, oxides of nitrogen and C2H2), which are too few to judge, the two are off by 12.5% and 20.6%, or 16.1% and 19.5% with a rough value for SiMe4.", "The rates, and the cross sections away from the peak, aren't checked.", "On 240 measured photoelectron bands up to 20 eV, of 50 small closed-shell molecules with no metal (matched in order), G₀W₀ is off by a mean of 0.24 eV (1.6%) and at most 1.0 eV, which passes the limit of 3% that was set beforehand. On 58 measured first bands of closed shells, many with heavy atoms, G₀W₀ is off by a mean of 0.15 eV (1.3%) and at most 0.5 eV, which passes the limit of 3% that was set beforehand. Radicals' aren't checked.", "On 16 measured polarisabilities (of hydrides, halides, three metallocenes and OsO4), ωB97M-V is off by a mean of 0.31 Å³ (3.6%), which passes the limit of 6% that was set beforehand, as do its trends. It had no case like this one, so this counts as unchecked."], "vertical_ionisation_energy_eV": {"ωB97M-V": 8.4, "PBE0-D3(BJ)": 8.64, "r²SCAN-D4": 8.66, "B2GP-PLYP-D3(BJ)": 8.53, "CCSD(T)": 8.48}, "Hartree–Fock_orbitals_[binding_eV,kinetic_eV,electrons]": [[8.9, 12.9, 1, "moved to the ionisation energy"], [12.8, 14.8, 1], [14.1, 17.2, 1], [16.8, 79.2, 4], [18.4, 73.9, 2], [41.7, 104.0, 2], [714.2, 1013.4, 2]], "BEB_cross_section_Å²": {"10 eV": 0.263, "12 eV": 0.568, "15 eV": 1.07, "20 eV": 2.01, "30 eV": 3.32, "50 eV": 4.22, "70 eV": 4.36, "100 eV": 4.2, "200 eV": 3.34, "500 eV": 1.99, "1000 eV": 1.22}, "its_peak": {"eV": 69, "Å²": 4.36}, "BEB_rate_coefficient_for_Maxwellian_electrons_m³_per_s": {"kT = 2 eV": {"value": 2.8e-16, "with_the_methods'_highest_and_lowest_ionisation_energies": [2.4e-16, 2.8e-16]}, "kT = 3 eV": {"value": 1.7e-15, "with_the_methods'_highest_and_lowest_ionisation_energies": [1.5e-15, 1.7e-15]}, "kT = 5 eV": {"value": 8.3e-15, "with_the_methods'_highest_and_lowest_ionisation_energies": [7.7e-15, 8.3e-15]}, "kT = 10 eV": {"value": 3.6e-14, "with_the_methods'_highest_and_lowest_ionisation_energies": [3.4e-14, 3.6e-14]}}, "on_G₀W₀'s_levels": {"G₀W₀_levels_[binding_eV,kinetic_eV,electrons,make-up]": [[8.8, 14.9, 1, "41% Al 3p, 35% Al 3s"], [12.6, 21.5, 1, "50% H 1s, 24% Al 3s"], [13.5, 27.6, 1, "47% H 1s, 23% Al 3s"], [15.0, 78.0, 4, "93% F 2p"], [16.6, 68.5, 2, "80% F 2p"], [35.9, 104.8, 2, "90% F 2s"], [672.7, 1012.9, 2, "100% F 1s", "DFT's"]], "BEB_cross_section_Å²": {"10 eV": 0.172, "12 eV": 0.441, "15 eV": 0.928, "20 eV": 2.01, "30 eV": 3.4, "50 eV": 4.41, "70 eV": 4.61, "100 eV": 4.47, "200 eV": 3.59, "500 eV": 2.15, "1000 eV": 1.32}, "its_peak": {"eV": 72, "Å²": 4.61}, "BEB_rate_coefficient_for_Maxwellian_electrons_m³_per_s": {"kT = 2 eV": 2.2e-16, "kT = 3 eV": 1.4e-15, "kT = 5 eV": 7.8e-15, "kT = 10 eV": 3.6e-14}, "agreement": "Its first level, at 8.75 eV, is 4% above ωB97M-V's vertical ionisation energy. Its peak is 6% above that on Hartree–Fock's levels, and its rate at kT = 3 eV is 14% below theirs."}, "in_ωB97M-V": {"dipole_moment_D": 1.74, "mean_polarisability_Å³": 5.53}, "atoms_in_ωB97X-D3(BJ)_Å": "Al 0.000 0.000 0.000; H -0.315 0.875 1.306; F 1.613 -0.207 -0.347", "run_times": ["ωB97X-D3(BJ) relaxations of a neutral species, with its vibrations, and its single points in four functionals and with spin–orbit coupling, and its ions at that structure, its Hartree–Fock orbitals and its dipole in small fields, in PySCF (3 atoms): 59 s on 4 vCPUs (AMD EPYC).", "ωB97X-D3(BJ) single points of a neutral and its cation, with the neutral's Hartree–Fock orbitals and G0W0 levels, in PySCF (3 atoms): 18 s on 4 vCPUs (Intel Xeon)."]}